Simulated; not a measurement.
{"formula": "CaSb10O10S6", "space_group": "C2/c", "property": "orbital make-up of the electronic states", "method": {"name": "r²SCAN, with Löwdin's projections of the states", "program": "our DFT code", "known_error": "In our tests on 61 crystals, our DFT code and VASP agreed within 0.05 eV on a centre and 1 point on a share nine times in ten, but another choice of orbitals often changes a share by 10 to 60% of itself, and typically moves a centre by 0.1 eV, or by 0.3 for an early metal's d and 0.7 for a metal's p."}, "notes": ["Our DFT code projects the states on free atoms' orbitals, made orthogonal by Löwdin's method, and our own script averages over energy, so counts and shares are approximate.", "A shell's centre is the mean energy of the middle 80% of its filled states, over all its element's atoms, and its marks are the means around their 10% and 90% points. Its count includes its share of the bonds, so a formally empty shell has one too.", "What a shell has below the lowest energy that is counted, as in the 2s bands of N, O and F, is left out, so its count can be short.", "Energies are from the valence-band top, and states are counted down to −12 eV, or −17 for Sb 5s. A shell may have gaps between its marks, so its centre is a mean and needn't be a level. Weight in a distant band can pull a mark far out, and the centre too.", "The shares of the highest filled and the lowest empty state are means over any states that are degenerate with them. Those within 0.3 eV can differ, since a flatter band nearby can outweigh that state.", "The rest of the states lies in shells that aren't named, such as most elements' outer s, or in no orbital, as between the atoms. Most metals' empty p shells aren't projected on, so their neighbours' counts and shares take in part of that weight.", "The empty d shell of Ca is projected on for the shares, and not for the counts.", "The d shell of Ca is wide enough to take in part of the neighbours' states, so its weight in the filled states can be too high.", "These states are calculated without spin–orbit coupling, which would split Sb 5p.", "The remaining notes are on the crystal's structure and ground state.", "The gap in r²SCAN is typically 20 to 30% too narrow, by our tests."], "structure": {"cell": {"a": 25.599, "b": 5.721, "c": 17.142, "beta": 117.58}, "sites": [["Ca", "4e", 0, 0.0513, 0.25], ["Sb", "8f", 0.0484, 0.4932, 0.9096], ["Sb", "8f", 0.0601, 0.056, 0.0836], ["Sb", "8f", 0.097, 0.3885, 0.7501], ["Sb", "8f", 0.1638, 0.1131, 0.4503], ["Sb", "8f", 0.2261, 0.4095, 0.1324], ["O", "8f", 0.0242, 0.1698, 0.4815], ["O", "8f", 0.0298, 0.3844, 0.1796], ["O", "8f", 0.0438, 0.1439, 0.6637], ["O", "8f", 0.0615, 0.2808, 0.8251], ["O", "8f", 0.0824, 0.2451, 0.3717], ["S", "8f", 0.1723, 0.0722, 0.3119], ["S", "8f", 0.1751, 0.2533, 0.6417], ["S", "8f", 0.2043, 0.4836, 0.9742]], "relaxed_in": "r²SCAN", "starting_structure": "a measured one from the Crystallography Open Database"}, "values": {"filled_shells": {"Sb 5s": {"electrons_per_atom": 1.6, "centre_eV": -7.27, "lower_mark_eV": -11.2, "upper_mark_eV": -1.4}, "Sb 5p": {"electrons_per_atom": 1.7, "centre_eV": -3.75, "lower_mark_eV": -6.1, "upper_mark_eV": -1.3}, "O 2p": {"electrons_per_atom": 5.0, "centre_eV": -3.93, "lower_mark_eV": -7.5, "upper_mark_eV": -1.9}, "S 3p": {"electrons_per_atom": 4.6, "centre_eV": -2.2, "lower_mark_eV": -5.5, "upper_mark_eV": -0.5}}, "shares_within_0.3_eV_of_the_valence_band_top_percent": {"S 3p": 68, "Sb 5s": 13, "Sb 5p": 10, "O 2p": 6, "the rest": 2}, "shares_within_0.3_eV_of_the_conduction_band_bottom_percent": {"Sb 5p": 63, "S 3p": 15, "O 2p": 5, "Sb 5s": 3, "the rest": 13}, "shares_of_the_highest_filled_state_percent": {"S 3p": 67, "Sb 5s": 14, "Sb 5p": 10, "O 2p": 7, "the rest": 2}, "shares_of_the_lowest_empty_state_percent": {"Sb 5p": 62, "S 3p": 15, "Sb 5s": 5, "O 2p": 4, "the rest": 14}}, "ground_state": {"method": "r²SCAN", "program": "our DFT code", "energy_above_hull_meV_per_atom": 0, "magnetic_order": "none"}, "run_times": {"this_property": ["Our DFT code, r²SCAN single point with density of states, 2 runs (54 atoms, 5×5×5 k-mesh, 10×10×10 k-mesh for the density of states): 17 to 21 min each on 16 vCPUs (AMD EPYC).", "Of these, the runs added for the analysis of the shells (methods run: r²SCAN) used 5.7 vCPU-hours.", "Of these, the runs added for the analysis of the band edges (methods run: r²SCAN) used 4.6 vCPU-hours.", "A calculation may also rest on runs that weren't added for it."]}}